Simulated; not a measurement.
{"material": "amorphous B₃₈Al₃₂Si₃₀ oxide", "family": "silicate glasses and oxynitrides", "design": {"base": "Al", "second": "Si", "second_percent": 30, "third": "B", "third_percent": 38, "fourth": null, "fourth_percent": 0, "nitrogen": 0}, "nominal_atomic_percent": {"Al": 12.08, "B": 14.34, "O": 62.26, "Si": 11.32}, "method": "One cell of this glass, which learned potentials quenched from the melt and DFT then relaxed. One cell's values scatter about the glass's. Springs kept the hot anions from pairing. So fast a quench leaves more disorder than a real glass has, and the composition may really crystallise or unmix. VASP then calculated the cells in r²SCAN+rVV10 at one k-point, without spin. A cell counts as relaxed if no force is over 0.15 eV/Å. A learned potential proposes how the ions follow a strain or a field, and directions in which it slides are pinned. That can leave one cell's modulus a fifth too high. The moduli are Voigt's averages, an upper bound. Neighbours are counted within 1.32 times the cation's usual distance to its three nearest anions, and their means are over the cations. The mean bond length averages each kind of bond's median. The formation energy is from the elements' crystals and molecules, whose runs had their own cutoff and k-meshes, with no correction. The electrons' responses are plain r²SCAN's. The spectrum is of independent electrons on a finer mesh, with the empty bands raised by HSE06's shift. Tauc's line is fitted where α is 30,000 to 200,000 per cm, and no gap is given where it ends well below the cells' lowest transitions. The index is at 633 nm, from ε∞ in a finite field, with that spectrum's dispersion.", "check_against_measurements": {"summary": "Against measurements on dense films and bulk glasses of oxides and oxynitrides, this method's mean error, and its root-mean-square error in a change, were: density 1% low and 5% (45 cases); Young's modulus 18% low and 21% (29 cases); index 1% high and 3% (34 cases); dielectric constant κ 3% low and 37% (76 cases); Tauc gap 13% low and 23% (31 cases, and 1 with no value). Over amorphous materials of all sorts, they were 1% high and 2% for 50 bond lengths, and 1% high and 13% for 53 coordination numbers. No formation energy or thermal conductivity was compared.", "properties": {"density": {"bar": "met", "least_change_taken_as_resolved": "12%"}, "Young's modulus": {"bar": "missed, with an error in a change of 21% (23% among films), against a bar of 11% and 64% for predicting no change", "least_change_taken_as_resolved": "26%"}, "refractive index": {"bar": "missed, with an error in a change of 4.1% among films, against a bar of 3.5% and 19% for predicting no change", "least_change_taken_as_resolved": "7%"}, "dielectric constant κ": {"bar": "missed, with an error in a change of 37% (45% among films), against a bar of 15% and 90% for predicting no change", "least_change_taken_as_resolved": "57%"}, "Tauc gap": {"bar": "missed, with an error in a change of 23%, against a bar of 9% and 39% for predicting no change", "least_change_taken_as_resolved": "26%"}, "mean bond length": {"bar": "missed, with an error in a change of 2.7% among films, against a bar of 2% and 22% for predicting no change", "least_change_taken_as_resolved": "4%"}, "mean coordination number": {"bar": "missed, with an error in a change of 13% (15% among films), against a bar of 10% and 69% for predicting no change", "least_change_taken_as_resolved": "17%"}}}, "atoms_in_the_cell": {"Al": 12, "B": 14, "O": 61, "Si": 11}, "density_g_per_cm3": 2.395, "youngs_modulus_gpa": 71.065, "mean_coordination": 3.784, "mean_bond_length_angstrom": 1.622, "formation_energy_ev_per_atom": -2.865, "static_dielectric_constant": 4.98, "refractive_index": 1.533, "tauc_gap_ev": 7.312, "bulk_modulus_gpa": 53.053, "shear_modulus_gpa": 27.831, "electronic_dielectric_constant": 2.323, "hse06_gap_between_levels_at_gamma_ev": 6.249, "failures": [], "structure_from_the_learned_potential": {"cubic_cell_side_angstrom": 10.709, "positions_angstrom": {"Al": [[1.741, 9.457, 7.25], [10.395, 7.527, 8.413], [4.605, 4.41, 1.815], [5.138, 4.521, 6.847], [0.407, 2.221, 3.455], [1.849, 7.416, 1.624], [5.021, 3.548, 4.322], [9.946, 2.292, 6.898], [10.186, 10.416, 5.139], [6.678, 0.172, 4.658], [4.662, 9.108, 3.46], [6.678, 6.325, 4.479]], "B": [[7.675, 3.868, 7.866], [4.19, 0.093, 10.656], [4.941, 1.876, 6.062], [3.076, 5.864, 3.891], [3.698, 8.675, 0.92], [2.376, 10.685, 4.796], [9.042, 2.522, 1.235], [1.452, 5.872, 9.752], [5.716, 8.486, 5.714], [2.827, 1.912, 3.385], [7.312, 3.296, 2.715], [10.705, 5.38, 0.832], [9.917, 10.359, 8.027], [8.708, 1.982, 4.467]], "O": [[1.122, 6.974, 9.147], [1.385, 10.173, 5.617], [0.083, 9.282, 8.024], [9.063, 1.896, 0.007], [7.156, 6.054, 2.857], [4.681, 0.578, 9.493], [6.197, 10.124, 3.025], [0.894, 3.902, 3.919], [4.339, 3.125, 5.982], [6.323, 3.84, 7.848], [5.838, 4.949, 5.223], [1.921, 2.065, 2.316], [9.696, 8.795, 5.241], [7.964, 2.953, 3.897], [1.858, 4.717, 9.197], [0.547, 2.78, 7.873], [7.867, 3.2, 1.5], [10.008, 2.178, 5.004], [5.86, 1.676, 5.066], [10.689, 0.074, 3.423], [9.926, 5.002, 10.517], [9.911, 0.448, 6.89], [1.389, 2.473, 10.434], [8.318, 4.841, 8.588], [5.59, 7.883, 4.406], [9.059, 7.277, 9.471], [3.625, 3.447, 0.804], [5.99, 3.648, 2.778], [4.043, 2.322, 3.388], [3.116, 2.524, 8.5], [5.095, 5.926, 1.193], [9.974, 2.368, 2.166], [10.317, 5.335, 2.108], [7.595, 10.494, 0.626], [2.469, 7.951, 7.038], [8.406, 2.962, 7.149], [10.342, 6.302, 4.453], [2.1, 1.326, 4.435], [4.592, 9.6, 0.448], [1.274, 5.904, 0.535], [3.868, 4.851, 3.44], [2.71, 8.104, 0.246], [8.361, 0.66, 4.598], [9.111, 10.624, 9.072], [7.466, 5.868, 0.224], [6.337, 9.659, 5.804], [10.14, 6.804, 6.916], [3.507, 10.076, 4.386], [3.257, 0.782, 0.669], [4.604, 0.946, 6.955], [5.031, 7.855, 6.68], [8.718, 9.216, 2.581], [3.251, 6.568, 5.005], [3.671, 8.315, 2.281], [0.578, 8.428, 2.217], [1.929, 6.181, 3.071], [7.937, 6.858, 5.479], [10.225, 10.352, 0.786], [6.586, 8.12, 1.386], [2.476, 10.691, 8.167], [3.932, 5.63, 7.357]], "Si": [[10.28, 9.661, 2.265], [8.625, 5.78, 9.839], [9.5, 7.216, 5.527], [9.004, 0.289, 10.648], [3.679, 1.016, 8.289], [3.628, 6.984, 6.577], [2.583, 2.249, 0.781], [0.45, 5.363, 3.496], [7.293, 9.473, 1.856], [6.593, 6.482, 1.418], [1.67, 3.139, 8.946]]}}, "structure_relaxed_by_dft": {"cubic_cell_side_angstrom": 10.686, "positions_angstrom": {"Al": [[1.727, 9.444, 7.244], [10.371, 7.519, 8.405], [4.587, 4.404, 1.801], [5.107, 4.493, 6.841], [0.415, 2.208, 3.445], [1.866, 7.405, 1.63], [5.008, 3.534, 4.306], [9.935, 2.3, 6.864], [10.155, 10.397, 5.131], [6.673, 0.173, 4.644], [4.647, 9.074, 3.469], [6.656, 6.302, 4.471]], "B": [[7.644, 3.837, 7.843], [4.197, 0.094, 10.631], [4.923, 1.864, 6.041], [3.069, 5.853, 3.891], [3.704, 8.653, 0.913], [2.373, 10.66, 4.797], [9.03, 2.534, 1.23], [1.461, 5.868, 9.74], [5.716, 8.464, 5.717], [2.824, 1.903, 3.371], [7.299, 3.32, 2.704], [10.683, 5.369, 0.83], [9.887, 10.343, 8.011], [8.694, 1.996, 4.455]], "O": [[1.118, 6.967, 9.133], [1.374, 10.155, 5.614], [0.077, 9.266, 8.01], [9.049, 1.906, 10.685], [7.143, 6.026, 2.852], [4.689, 0.573, 9.464], [6.179, 10.096, 3.023], [0.914, 3.888, 3.908], [4.307, 3.11, 5.96], [6.289, 3.786, 7.827], [5.818, 4.931, 5.222], [1.911, 2.052, 2.301], [9.674, 8.775, 5.236], [7.94, 2.963, 3.888], [1.864, 4.712, 9.185], [0.568, 2.779, 7.825], [7.859, 3.228, 1.488], [9.995, 2.191, 4.993], [5.847, 1.676, 5.044], [10.673, 0.083, 3.42], [9.907, 4.99, 10.488], [9.892, 0.457, 6.873], [1.376, 2.454, 10.391], [8.273, 4.825, 8.563], [5.584, 7.852, 4.402], [9.032, 7.262, 9.454], [3.598, 3.447, 0.796], [5.969, 3.649, 2.761], [4.039, 2.314, 3.368], [3.133, 2.53, 8.48], [5.072, 5.925, 1.19], [9.952, 2.361, 2.169], [10.293, 5.315, 2.106], [7.569, 10.488, 0.633], [2.463, 7.945, 7.034], [8.39, 2.945, 7.12], [10.31, 6.278, 4.451], [2.096, 1.319, 4.422], [4.605, 9.585, 0.464], [1.279, 5.897, 0.542], [3.862, 4.843, 3.431], [2.71, 8.094, 0.235], [8.353, 0.666, 4.585], [9.073, 10.599, 9.05], [7.444, 5.836, 0.224], [6.345, 9.636, 5.791], [10.119, 6.783, 6.912], [3.507, 10.046, 4.397], [3.249, 0.777, 0.656], [4.588, 0.928, 6.929], [5.021, 7.836, 6.68], [8.703, 9.207, 2.586], [3.239, 6.556, 5.007], [3.667, 8.278, 2.279], [0.584, 8.41, 2.211], [1.921, 6.175, 3.073], [7.909, 6.842, 5.476], [10.201, 10.336, 0.778], [6.591, 8.098, 1.382], [2.461, 10.679, 8.161], [3.913, 5.608, 7.356]], "Si": [[10.266, 9.648, 2.259], [8.598, 5.759, 9.811], [9.475, 7.197, 5.524], [8.976, 0.3, 10.621], [3.679, 1.014, 8.269], [3.616, 6.966, 6.58], [2.566, 2.24, 0.769], [0.451, 5.347, 3.493], [7.276, 9.459, 1.859], [6.578, 6.461, 1.412], [1.678, 3.138, 8.914]]}}, "run_times": ["melt and quench on the learned potential PET-MAD-S 1.6 (with VASP's single points, to correct its pressure), 6 runs (98 to 101 atoms): 7,372 to 8,475 s each on 4 vCPUs (AMD EPYC).", "r²SCAN+rVV10 relaxation in VASP, 6 runs (98 to 101 atoms): 328 to 678 s each on 16 vCPUs (AMD EPYC).", "r²SCAN response to a field in VASP, 4 runs (98 atoms): 996 to 1,457 s each on 16 vCPUs (AMD EPYC).", "r²SCAN response to a field in VASP (again, by damped steps, as the Born charges had missed their sum rule), 3 runs (98 atoms): 1,335 to 1,752 s each on 16 vCPUs (AMD EPYC).", "r²SCAN+rVV10 force constants in VASP, 4 runs (98 atoms): 463 to 591 s each on 16 vCPUs (AMD EPYC).", "r²SCAN+rVV10 elastic constants in VASP, 6 runs (98 to 101 atoms): 718 to 1,307 s each on 16 vCPUs (AMD EPYC, Intel Xeon).", "HSE06 levels in VASP, 4 runs (98 atoms): 105 to 244 s each on 16 vCPUs (AMD EPYC, Intel Xeon).", "r²SCAN optical spectrum in VASP, 4 runs (98 atoms): 514 to 914 s each on 16 vCPUs (AMD EPYC)."]}